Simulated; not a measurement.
{"formula": "Zr4Fe3Ru", "space_group": "P4/mmm", "property": "magnetic ground state among collinear orders", "method": {"name": "r²SCAN", "program": "dft", "known_error": "On metals of V to Ni other than oxides and halides in our tests, it told rightly whether a magnet has a net moment or is an antiferromagnet in 82 of 96, made strong magnets' net moments 14% too large on average, and gave moments to 13 of 22 that have no magnetic order. Its competing phases and elements may have used any of our builds. Put on one zero, their energies agreed within 0.13 meV per atom in nine of ten, but about one magnetic run in fifty ended in another state."}, "notes": ["The moments are spins alone, and a site's is that within a sphere whose radius is about 0.4 of its atom's shortest bond.", "A label such as Zr2 counts that element's sites, in the structure's order.", "r²SCAN puts the magnetic metals Cr, Fe and Co too low in energy beside many of their compounds, so one that has been made can seem unstable, most of all where that element is among its competing phases.", "Plain r²SCAN's moments in the antiferromagnetic metals that we tested were about right where the measured ones are large, but 1 to 2 μB too high where those are about 2 μB or less. Plain r²SCAN also gives moments, small or large, to many metals that have no magnetic order."], "caution": "Some of these results are doubtful; see the notes after them.", "values": {"magnetic_order": "antiferromagnetic", "kind_of_order_is_decided_in_this_method": true, "net_moment_μB_per_formula_unit": 0.0, "site_moments_μB": {"Zr2": [0.21, -0.21], "Fe1": [1.52, -1.52], "Fe2": [1.42, -1.42]}, "list_of_orders": [{"order": "the ground state's order (spins opposed in all of the Fe1–Fe2 pairs at 3.15 Å, none of the Fe1–Fe1 pairs at 3.22 Å, all of the Fe2–Fe2 pairs at 6.41 Å and none at 6.44 Å)", "energy_meV_per_magnetic_atom": -26}, {"order": "spins opposed in all of the Fe1–Fe2 pairs at 3.15 Å, none of the Fe1–Fe1 pairs at 3.22 Å, none of the Fe2–Fe2 pairs at 6.41 Å and none at 6.44 Å", "energy_meV_per_magnetic_atom": -24}, {"order": "parallel spins on Fe1 and Fe2 with Zr1 opposed (1.8 μB on Fe)", "energy_meV_per_magnetic_atom": 0}]}, "structure": {"cell": {"a": 3.22, "c": 12.712}, "sites": [["Zr", "2g", 0, 0, 0.1236], ["Zr", "2g", 0, 0, 0.3705], ["Fe", "1c", 0.5, 0.5, 0], ["Fe", "2h", 0.5, 0.5, 0.2479], ["Ru", "1d", 0.5, 0.5, 0.5]], "relaxed_in": "r²SCAN", "starting_structure": "a calculated one from the Alexandria database"}, "ground_state": {"method": "r²SCAN", "program": "dft", "energy_above_hull_meV_per_atom": 88}, "notes_on_the_results": {"notes": ["By their coarse meshes of k-points, the list's energies can be several meV off.", "Spins are opposed in all of the Fe1–Fe2 pairs at 3.15 Å and in none of the Fe1–Fe1 pairs at 3.22 Å. The spins form alternating (001) layers, 3.1 to 6.4 Å apart.", "This is the lowest state found from 27 collinear starts. The list's distances and energies, per Fe, are from rougher runs with fewer k-points, on one structure close to the final one. With the two compared states relaxed and with the full k-points, this state lies 14.4 meV per Fe below the state whose large Fe spins are parallel. The list leaves out further states, from +4.2 up."]}}